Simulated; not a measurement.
{"formula": "MgF2", "space_group": "P4_2/mnm", "property": "point defect", "of": {"defect": "F vacancy"}, "method": {"name": "HSE06 supercell at one k-point, with the atoms relaxed from where r²SCAN left them after a search in PBEsol, and corrected for its size, with r²SCAN's changes of energy in a larger supercell of 192 atoms", "program": "VASP 6.6.1, with our DFT code for the band gap and the permittivities, and pydefect 0.10.1 for the correction", "known_error": "Seven anion vacancies' levels were 0.5 eV from measured ones on average; those tests had no larger supercell and no relaxation in the hybrid."}, "notes": ["Charges from +1 to −1 were calculated, in a supercell of 78 atoms whose images lie 9.7 Å apart. There, at one mean-value k-point, away from Γ, VASP relaxed six defect structures with PBEsol, and then, with r²SCAN, the best at each charge that the defect held. A relaxation stops, often at its first step in the second functional, once it is predicted to gain under 4 meV more in the first or 8 meV in the second, and that gain is counted. One that runs out of steps may have up to 50 meV left. The size correction (after Kumagai and Oba) uses a static permittivity of 4.6 to 5.4 by axis.", "The remaining notes are on the crystal's structure and ground state.", "The gap of a halide in r²SCAN is typically 25 to 35% too narrow, by our tests."], "caution": "Some of these results are doubtful; see the notes after them.", "values": {"host_band_gap_eV": 9.47, "stable_charges": [1, 0, -1], "transition_levels": [{"charges": "+1/0", "above_valence_band_eV": 7.05, "below_conduction_band_eV": 2.42}, {"charges": "0/-1", "above_valence_band_eV": 8.19, "below_conduction_band_eV": 1.28}], "capture_of_a_carrier": {"charge_before": 0, "captures": "hole", "zero_phonon_line_eV": 7.05, "relaxation_energy_eV": 2.17, "mean_phonon_energy_meV": 52, "huang_rhys_factor": 41.8, "classical_barrier_to_nonradiative_capture_eV": 2.75, "emission_peak_if_radiative_eV": 4.88, "emission_width_at_300_K_eV": 0.9}}, "structure": {"cell": {"a": 4.622, "c": 3.046}, "sites": [["Mg", "2a", 0, 0, 0], ["F", "4f", 0.3029, 0.3029, 0]], "relaxed_in": "r²SCAN", "starting_structure": "a measured one from the Crystallography Open Database"}, "ground_state": {"method": "r²SCAN", "program": "our DFT code", "energy_above_hull_meV_per_atom": 0, "magnetic_order": "none"}, "notes_on_the_results": {"notes": ["VASP then relaxed the perfect cell and three of the defect's structures in HSE06, on the same lattice. The perfect cell's atoms hardly moved. The valence-band top is the perfect cell's highest level, moved by r²SCAN's step from its k-point to the true top, and the gap of 9.5 eV is HSE06's by our DFT code.", "With r²SCAN, VASP also relaxed the states that are stable or nearly so in a larger supercell, of 192 atoms whose images lie 13.1 Å apart, and corrected them likewise. That changed their energies by +0.01 eV at +1, 0.00 eV at 0 and −0.01 eV at −1. HSE06 wasn't run in that cell, and its energies at those charges are given the same changes.", "As the Fermi level rises through the gap, the defect's charge goes from +1 to 0, then −1. (+1/0) lies 7.05 eV above the valence-band top and 2.42 eV below the conduction-band bottom. (0/−1) lies 8.19 eV above the valence-band top and 1.28 eV below the conduction-band bottom.", "Counting from the valence-band top, the study from r²SCAN's energies, in the same gap, has (+1/0) at 6.96 eV; (0/−1) at 8.28 eV.", "At a charge of +1, its 3 nearest Mg (at first 1.99 Å away) move about 0.25 Å outwards. At a charge of 0, with one unpaired electron and 57% of the atoms' spin on three Mg and one F, its 3 nearest Mg (at first 1.99 Å away) move by under 0.05 Å on average. At a charge of −1, its 3 nearest Mg (at first 1.99 Å away) move about 0.2 Å inwards.", "The defect's own relaxation in HSE06 gained 0.00 eV at +1, 0.00 eV at 0 and 0.01 eV at −1.", "At a charge of 0 the defect can capture a hole from the valence-band top, which frees 7.05 eV. The atoms then move, by 3.2 amu^½ Å in mass-weighted distance, and give 2.17 eV to phonons, so the emission peaks at 4.88 eV. Of that relaxation, 0.69 eV is the correction for the cell's size, mostly for the ions' polarisation beyond it. The motion and its forces are only those within the cell. By the forces that set off that motion, the phonons' mean energy is 52 meV, and so the Huang–Rhys factor is 42. That makes the band 0.79 eV wide at half its height in the cold, and 0.90 eV at 300 K. The two states' parabolas cross 2.7 eV up, which is the classical barrier to capture without light. Any error in HSE06's gap passes into these energies. Stiff modes rule the phonons' mean energy, so the Huang–Rhys factor is a lower bound. In our one test, HSE06 put the emission of C in GaN 0.6 eV too low.", "HSE06 often makes so wide a gap too narrow, by a few tenths of an eV or, in the widest, by over 2 eV, so levels may lie further from one edge or both than is given, and one just inside the true gap may be missed."]}, "run_times": {"this_property": ["Our DFT code, r²SCAN single point (6 atoms, 128 k-points): 5 s on 4 vCPUs (Intel Xeon).", "Our DFT code, HSE06 single point with band energies (6 atoms, 108 k-points, bands at 3 k-points): 8 s on 16 vCPUs (Intel Xeon).", "Our DFT code, r²SCAN single point with band energies (6 atoms, 490 k-points, bands at 4 k-points): 4 s on 4 vCPUs (AMD EPYC 9R45).", "Our DFT code, r²SCAN DFPT Γ-point phonons, permittivity and Born charges with their ground state (6 atoms, 128 k-points, 128-point k-mesh for the density and further k-points of its own for the field's response): 30 s on 4 vCPUs (Intel Xeon).", "pydefect, finite-size charge corrections, 11 runs: 2 to 3 s each on 4 vCPUs, summing to 26 s.", "Its runs, timed or not, include those on the perfect crystal, and the semilocal search for the defect's structures."]}}